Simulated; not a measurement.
{"formula": "Nb5Sb4", "space_group": "I4/m", "property": "phonon-limited electrical resistivity", "method": {"name": "Harmonic phonons and their coupling to the electrons by linear response in PBEsol, with spin–orbit coupling, and then the Boltzmann equation, whose result our own script scales to the converged plasma energy", "program": "dft", "known_error": "In our tests on 16 heavy metals it gave 0.6 to 1.3 times the measured resistivities, and typically 0.85 times."}, "notes": ["The mesh of phonons stands for a supercell 18 Å wide. The electrons' smearing of 0.4 eV, with which the phonons were calculated, can hide a weak charge-density wave. For the sums over the Fermi surface, the phonons and their coupling were interpolated onto a much denser mesh.", "The resistivity that is given without an axis is the inverse of the conductivity's mean over directions, the mean free path is a mean too, and the plasma energy a root mean square.", "In our tests on 19 superconductors, which were without spin–orbit coupling, λ in PBEsol missed the value inferred from experiment by a factor of 1.4 on average.", "It's in PBEsol since we don't run r²SCAN's linear response with spin–orbit coupling."], "caution": "Some of these results are doubtful; see the notes after them.", "values": {"resistivity_300K_microohm_cm": 48, "resistivity_by_axis_300K_microohm_cm": {"a": 56, "c": 37}, "resistivity_rise_300K_percent_per_K": 0.37, "resistivity_77K_microohm_cm": 7.0, "resistivity_of_8nm_wire_along_best_of_three_axes_300K_microohm_cm": 57, "current_weighted_mean_free_path_300K_nm": 5.7, "drude_lifetime_300K_fs": 14, "electronic_thermal_conductivity_by_wiedemann_franz_300K_W_per_m_K": 15, "plasma_energy_eV": 2.7, "plasma_energy_by_axis_eV": {"a": 2.5, "c": 3.0}, "root_mean_square_fermi_speed_1e6_m_per_s": 0.33, "states_of_both_spins_at_fermi_level_per_eV_per_atom": 0.51, "electron_phonon_coupling_lambda": 0.3, "transport_electron_phonon_coupling": 0.31, "phonon_energy_below_which_half_of_the_transport_coupling_lies_meV": 18, "phonon_energy_below_which_half_of_the_resistivity_at_77K_lies_meV": 14}, "structure": {"cell": {"a": 10.386, "c": 3.581}, "sites": [["Nb", "2a", 0, 0, 0], ["Nb", "8h", 0.3114, 0.3734, 0], ["Sb", "8h", 0.0543, 0.2914, 0]], "relaxed_in": "r²SCAN", "starting_structure": "a measured one from the Crystallography Open Database"}, "ground_state": {"method": "r²SCAN", "program": "dft", "energy_above_hull_meV_per_atom": 0, "magnetic_order": "none"}, "notes_on_the_results": {"notes": ["The values aren't for the structure given, but for the one to which it relaxes again in PBEsol without spin–orbit coupling, where its volume is 3.6% smaller.", "The density of states is averaged over much less than 0.1 eV, and a mean over that range differs from it.", "In μΩ cm, the resistivity is 1207 times the transport coupling, λ_tr, over the square of the plasma energy in eV, times 0.95 for how fully 300 K excites the phonons, and times 0.96 for the rest: the current favours the states that scatter least, and the bands change within kT of the Fermi level. The rise with temperature and the value at 77 K are by Ziman's formula, which at 77 K lay 10 to 80% above the full Boltzmann equation in our tests.", "The wire is a square one along c, the best of three directions at right angles, whose walls scatter every electron diffusely. Wires in other directions may differ: in our two tests on cubic metals, they gave up to 7% more in NiAl, and about twice as much in ReO₃.", "The mean free path isn't scaled to the converged plasma energy, and its convergence with the mesh for the Fermi surface wasn't checked. With an eighth of the points on the mesh for the Fermi surface, the resistivity comes out 1% lower, and the wire's differs by under 1%. The full mesh's density of states is within 3% of the converged one. The phonons' own mesh wasn't refined.", "The remaining notes are on the crystal's structure and ground state.", "Learned potentials relaxed some other structures of this formula and put them higher, and DFT didn't calculate them, so one may still be lower."]}, "run_times": {"this_property": ["PBEsol single point, 2 runs (9 atoms): 5 s (81 k-points) and 15 s (648 k-points) on 4 vCPUs (AMD EPYC).", "PBEsol relaxation (9 atoms, 192 k-points, 7 steps): 14 s on 4 vCPUs (AMD EPYC).", "PBEsol+SOC DFPT electron–phonon coupling with its ground state, Boltzmann resistivity and Eliashberg equations (9 atoms, 192 k-points, 24-point q-mesh, 3,000-point fine k- and q-mesh): 38 min on 60 vCPUs (Intel Xeon).", "Together these used 38 vCPU-hours."]}}